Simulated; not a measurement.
{"property": "how strain changes a hop's barrier", "host": "orthorhombic Si2N2O", "formula": "Si2N2O", "defect": "an interstitial S", "symbol": "S_i", "method": "Plane-wave PAW DFT, in a supercell of 160 sites with one k-point away from Γ, Gaussian smearing of 0.01 eV and no symmetry, at 0 K and without vibrations, dispersion or spin–orbit coupling. The starts are the lowest form and the highest saddle of the lowest path for long-range travel that a search with elastic bands had found in r²SCAN, without strain and with an older build. r²SCAN relaxed the atoms to 0.005 eV/Å without strain, and to 0.01 at each strain of the series. The saddle, to twice those forces, came from a minimum-mode search that tested its curvature and order once but not its ends, and was mostly followed by relaxations across that mode and our own Newton steps along it. HSE06 and PBEsol each moved the atoms again, without strain. Each method has its own lattice and elastic constants, and its cutoff's middle is 570 eV in r²SCAN, 510 eV in HSE06 and 510 eV in PBEsol. Each relaxed cell was searched for lower electronic states. A strained one starts from the unstrained structure and magnetic order, so another form may come lower under strain. Dipoles come from the stress less the perfect supercell's, averaged over the defect's own symmetry. Charged formation energies have Kumagai and Oba's correction, with r²SCAN's static permittivity and its slope in the strain. Their dipoles take the band edge's own slope, in place of the program's estimated offset. A barrier is a plain difference of energies.", "known_error": "This kind missed its check against measurements. The main methods missed five measured migration volumes, all small, by 93% of their mean size on average. Only one was in a host with a gap, germanium, where r²SCAN has the right sign but over twice the size. No saddle's anisotropy was checked. A migration volume can depend on the supercell's size, mostly in oxides and Ge. In r²SCAN a larger supercell changed 13 of 77 migration volumes by over 10% and 0.5 Å³, with a median of 19% among those. Ten of them were among the 32 in oxides, and two among the five in Ge.", "definitions": "Strain and stress are positive in tension. The conventional cell's a lies along x and its b in the plane of x and y, and tensors are listed as xx, yy, zz, yz, xz and xy. The elastic dipole is minus the formation energy's slope in the strain, with the atoms' chemical potentials fixed. The relaxation volume is that energy's slope in the pressure, where 1 Å³ is 6.24 meV/GPa. It's the crystal's change of volume at a fixed number of sites. An atom's listed neighbours are only its nearest, and may leave out bonds that are over about a tenth longer. A charged defect's values depend on where its electrons go, and have the Fermi level tied to the valence band's top unless they name the conduction band. Where a strain splits either edge, dipoles and slopes take its mean. The barrier is the saddle's energy over the lowest form's, which needn't lie beside it, and leaves out the defect's formation. The migration dipole is the saddle's less the mean over the lowest form's orientations, and a positive migration volume means that pressure raises the barrier. Under biaxial strain the crystal is a film on the named plane with a free face, and under uniaxial stress a bar along the named direction with free sides, both by linear elasticity.", "notes": ["This charge needn't be the stable one at a given Fermi level.", "Without strain, one such path runs only along one line, or any equivalent one, and the search found none as low that spreads further.", "At a biaxial strain of -2% in r²SCAN, the saddle may have changed its form, as an atom moved 0.50 Å.", "At a biaxial strain of -1% in r²SCAN, the saddle may have changed its form, as an atom moved 0.50 Å.", "At a uniaxial strain of -1% in r²SCAN, the saddle may have changed its form, as an atom moved 0.57 Å."], "host_crystal": {"space_group": "Cmc2_1", "a_b_c_Å": {"r²SCAN": [8.885, 5.501, 4.856], "HSE06": [8.887, 5.506, 4.857], "PBEsol": [8.92, 5.517, 4.864]}, "volume_per_atom_Å3": {"r²SCAN": 11.87, "HSE06": 11.88, "PBEsol": 11.97}, "bulk_modulus_GPa": {"r²SCAN": 134, "HSE06": 143, "PBEsol": 123}, "elastic_constants_in_r²SCAN_GPa": {"C11": 322, "C12": 78, "C13": 51, "C22": 245, "C23": 31, "C33": 338, "C44": 144, "C55": 64, "C66": 79}, "band_gap_eV": {"r²SCAN": 5.63, "HSE06": 6.59, "PBEsol": 4.95}, "gap_under_pressure_meV_per_GPa": {"r²SCAN": 66.4, "HSE06": 57.8, "PBEsol": 64.8}}, "lowest_form": {"charge": -2, "net_spin_μB": 0, "structure_in_r²SCAN": {"point_group_within_0.1_Å": "m", "in_words": "One S lies between the sites, with 2 Si at 2.14 to 2.15 Å. One O lies between the sites, with 2 Si at 1.70 Å. A site of O, which in the perfect crystal has 2 neighbours at a mean 1.62 Å, is empty, with 2 Si at 1.48 Å from its middle. The host's other largest moves are O by 0.39 Å.", "nearest_atoms_Å": ["O 0.00 1.26 0.41", "S 0.00 -1.21 -0.33", "Si 1.40 0.32 0.19", "Si -1.40 0.33 0.19", "O 0.00 2.40 2.71"]}, "Bader_charges_and_volumes_in_r²SCAN": "S -1.46 e and 26.6 Å³; O -1.67 e and 13.4 Å³; the perfect host's N -2.41 e and 17.5 Å³; the perfect host's O -1.70 e and 17.9 Å³; the perfect host's Si +3.26 e and 3.0 Å³", "elastic_dipole_eV": {"r²SCAN": [26.2, 7.7, 15.8, -1.4, 0.0, 0.0], "HSE06": [24.0, 5.0, 14.0, -1.6, 0.0, 0.0], "PBEsol": [24.0, 6.6, 14.3, -1.8, 0.0, 0.0]}, "relaxation_volume_Å3": {"r²SCAN": 18.1, "HSE06": 14.4, "PBEsol": 17.8}, "relaxation_volume_with_the_Fermi_level_at_the_conduction_band_Å3": {"r²SCAN": -3.1, "HSE06": -4.1, "PBEsol": -3.0}}, "saddle": {"charge": -2, "net_spin_μB": 0, "structure_in_r²SCAN": {"point_group_within_0.1_Å": "1", "in_words": "One S lies between the sites, with 1 Si at 2.25 Å, 2 O at 2.62 to 2.67 Å and 1 Si at 2.62 Å. One O has 2 Si at 1.63 to 1.67 Å, and lies 0.62 Å from a site of O, which in the perfect crystal has 2 neighbours at a mean 1.62 Å. The host's other largest moves are O by 0.64 Å and N by 0.32 Å.", "nearest_atoms_Å": ["O 0.13 -1.06 -0.75", "S -0.13 1.06 0.75", "Si 1.62 -0.90 -0.12", "Si -1.32 -0.68 -0.03", "Si -1.40 2.79 2.27", "O 0.19 3.07 2.48", "N -2.71 1.74 1.65"]}, "Bader_charges_and_volumes_in_r²SCAN": "S -1.35 e and 25.8 Å³; O -1.69 e and 14.2 Å³", "elastic_dipole_eV": {"r²SCAN": [27.1, 9.9, 13.6, -3.0, 2.7, 3.3], "HSE06": [24.4, 7.1, 12.6, -2.8, 2.7, 3.0], "PBEsol": [24.6, 7.9, 11.9, -3.8, 2.7, 3.9]}, "relaxation_volume_Å3": {"r²SCAN": 18.7, "HSE06": 15.0, "PBEsol": 17.7}, "relaxation_volume_with_the_Fermi_level_at_the_conduction_band_Å3": {"r²SCAN": -2.6, "HSE06": -3.6, "PBEsol": -3.1}}, "hop": {"largest_moves_between_its_ends": "S by (0.0, 0.9, 1.0) Å, O by (0.0, 1.1, 0.4) Å and O by (0.0, 0.3, 0.8) Å", "barrier_eV": {"r²SCAN": 0.98, "HSE06": 0.94, "PBEsol": 0.85}, "migration_dipole_eV": {"r²SCAN": [0.9, 2.2, -2.2, -3.0, 2.7, 3.3], "HSE06": [0.5, 2.1, -1.4, -2.8, 2.7, 3.0], "PBEsol": [0.7, 1.3, -2.4, -3.8, 2.7, 3.9]}, "migration_volume_Å3": {"r²SCAN": 0.6, "HSE06": 0.6, "PBEsol": 0.0}, "slopes_of_the_barrier": {"meV_per_%_of_biaxial_strain": {"(0 0 1)": {"r²SCAN": -37, "HSE06": -30, "PBEsol": -26}}, "meV_per_%_of_strain_under_uniaxial_stress": {"[1 0 0]": {"r²SCAN": -5, "HSE06": 0, "PBEsol": -6}}}, "classical_rates_with_an_assumed_prefactor_of_1e13_per_s": {"at_400_°C": {"log10_of_hops_per_s": {"r²SCAN": 5.6, "HSE06": 5.9, "PBEsol": 6.6}, "factor_at_1_GPa_of_pressure": {"r²SCAN": 0.94, "HSE06": 0.94, "PBEsol": 1.0}, "range_of_the_methods_in_decades": 1.0}}}, "agreement_of_the_methods": "Each of the defect's volumes and slopes has 3 methods. Of the 6 that aren't close to zero, they differ on the sign of 1 (the migration volume), and their range is a median 28% of the largest size.", "series_in_r²SCAN": {"hydrostatic_pressure": {"volume_change_%": [-1.5, 0.0, 1.5], "pressure_GPa": [1.95, 0.0, -2.08], "lowest_form": {"mean_distance_from_S_to_its_2_nearest_Si_Å": [2.139, 2.143, 2.146]}, "saddle": {"mean_distance_from_S_to_its_1_nearest_Si_Å": [2.25, 2.253, 2.252]}, "barrier_eV": [0.989, 0.983, 0.972]}, "biaxial_strain_on_(0 0 1)": {"strain_%": [-2.0, -1.0, 0.0, 1.0, 2.0], "stress_GPa": [-6.44, -3.37, 0.0, 3.68, 7.53], "volume_change_per_unit_strain": 1.76, "lowest_form": {"mean_distance_from_S_to_its_2_nearest_Si_Å": [2.124, 2.135, 2.143, 2.15, 2.157]}, "saddle": {"mean_distance_from_S_to_its_1_nearest_Si_Å": [2.354, 2.358, 2.253, 2.248, 2.233]}, "barrier_eV": [0.956, 0.986, 0.983, 0.943, 0.901]}, "uniaxial_stress_along_[1 0 0]": {"strain_%": [-1.0, 0.0, 1.0], "stress_GPa": [-2.91, 0.0, 2.94], "volume_change_per_unit_strain": 0.57, "lowest_form": {"mean_distance_from_S_to_its_2_nearest_Si_Å": [2.14, 2.143, 2.147]}, "saddle": {"mean_distance_from_S_to_its_1_nearest_Si_Å": [2.449, 2.253, 2.245]}, "barrier_eV": [0.93, 0.983, 0.974]}}, "run_times": ["r²SCAN relaxation and search for lower states of the perfect supercell, in the DFT code (160 atoms): 101 s on 8 vCPUs (AMD EPYC).", "r²SCAN relaxation and search for lower states, in the DFT code (161 atoms): 163 s on 8 vCPUs (AMD EPYC 9755).", "r²SCAN relaxations and searches for lower states under strain of the perfect supercell, in the DFT code, 3 runs (160 atoms): 156 to 574 s each on 8 vCPUs (AMD EPYC).", "r²SCAN relaxations and searches for lower states under strain, in the DFT code (161 atoms): 1,116 s on 8 vCPUs (AMD EPYC 9755).", "r²SCAN saddle search and search for lower states, in the DFT code (161 atoms): 1,025 s on 8 vCPUs (AMD EPYC 9755).", "r²SCAN saddle searches and searches for lower states under strain, in the DFT code (161 atoms): 3,461 s on 8 vCPUs (AMD EPYC 9755).", "HSE06 relaxation and search for lower states of the perfect supercell, in the DFT code (160 atoms): 24 s on one H200.", "HSE06 relaxation and search for lower states, in the DFT code (161 atoms): 25 s on one H100.", "HSE06 saddle search and search for lower states, in the DFT code (161 atoms): 39 s on one H100.", "PBEsol relaxation and search for lower states of the perfect supercell, in the DFT code (160 atoms): 53 s on 8 vCPUs (AMD EPYC).", "PBEsol relaxation and search for lower states, in the DFT code (161 atoms): 77 s on 8 vCPUs (AMD EPYC 9755).", "PBEsol saddle search and search for lower states, in the DFT code (161 atoms): 113 s on 8 vCPUs (AMD EPYC 9755)."]}